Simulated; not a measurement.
{"formula": "Si2Se3S", "space_group": "Cm", "property": "Seebeck coefficient against doping and temperature", "of": {"carriers": "holes"}, "method": {"name": "Boltzmann equation at a constant relaxation time, on r²SCAN's bands with spin–orbit coupling and without rVV10", "program": "The DFT code and BoltzTraP2 26.3.1"}, "notes": ["BoltzTraP2 interpolated the bands from 324 k-points that symmetry leaves distinct, and misses further points near the edges by about 1 meV.", "Each mass is that of one parabolic band with as many holes and the same conductivity or Seebeck coefficient.", "The values without an axis are for grains of all orientations side by side. In so low a symmetry the axes are the conductivity's principal ones, which are found anew at each doping and temperature.", "While one sign of carrier conducts, the coefficient depends on how the relaxation time changes with energy, and not on its length. The second set of values has scattering in proportion to the density of states, which in doped crystals missed measurements by more, nearly always falling short, and sometimes had the wrong sign.", "The highest power factor is sought among the dopings of 10¹⁷ to 10²¹ per cm³ that give the coefficient the carriers' own sign, and leave the Fermi level within 0.5 eV of the gap.", "Doping only moves the Fermi level in the static crystal's bands, which is crude at 10²¹ per cm³. Phonon drag and polarons are left out, and whether the crystal can be so doped or so heated isn't calculated.", "The remaining notes are on the crystal's structure and ground state.", "The gap in r²SCAN+rVV10 is typically 20 to 30% too narrow, by our tests."], "caution": "Some of these results are doubtful; see the notes after them.", "values": {"net_doping_per_cm3": [1e+18, 1e+19, 1e+20, 1e+21], "seebeck_coefficient_microvolt_per_K": {"300 K": [623, 425, 234, 74], "600 K": [705, 507, 310, 124], "900 K": [744, 546, 348, 153]}, "seebeck_coefficient_with_scattering_by_density_of_states_microvolt_per_K": {"300 K": [551, 356, 179, 61], "600 K": [663, 465, 272, 104], "900 K": [712, 514, 318, 130]}, "seebeck_coefficient_by_axis_microvolt_per_K": {"best conducting": {"300 K": [631, 434, 242, 79], "600 K": [714, 515, 318, 130], "900 K": [751, 553, 355, 159]}, "second": {"300 K": [622, 424, 233, 72], "600 K": [701, 503, 306, 117], "900 K": [736, 538, 340, 144]}, "third": {"300 K": [589, 392, 201, 61], "600 K": [681, 483, 288, 121], "900 K": [736, 538, 341, 160]}}, "conductivity_over_relaxation_time_1e18_per_ohm_m_s": {"300 K": [0.017, 0.17, 1.6, 15], "600 K": [0.015, 0.15, 1.5, 14], "900 K": [0.014, 0.14, 1.4, 13]}, "conductivity_over_relaxation_time_by_axis_1e18_per_ohm_m_s": {"best conducting": {"300 K": [0.023, 0.23, 2.3, 22], "600 K": [0.022, 0.22, 2.2, 21], "900 K": [0.021, 0.21, 2.1, 20]}, "second": {"300 K": [0.021, 0.21, 2.1, 18], "600 K": [0.019, 0.19, 1.9, 17], "900 K": [0.017, 0.17, 1.7, 15]}, "third": {"300 K": [0.0056, 0.056, 0.51, 3.1], "600 K": [0.004, 0.039, 0.38, 3.0], "900 K": [0.0034, 0.034, 0.33, 2.9]}}, "fermi_level_below_the_valence_band_top_eV": {"300 K": [-0.12, -0.06, 0.01, 0.13], "600 K": [-0.3, -0.18, -0.05, 0.11], "900 K": [-0.49, -0.31, -0.13, 0.09]}, "conductivity_mass_in_electron_masses": {"300 K": [1.7, 1.7, 1.7, 1.9], "600 K": [1.9, 1.9, 1.9, 2.0], "900 K": [2.0, 2.0, 2.1, 2.2]}, "seebeck_mass_in_electron_masses": {"300 K": [2.7, 2.7, 2.8, 2.6], "600 K": [2.6, 2.6, 2.6, 2.4], "900 K": [2.3, 2.3, 2.3, 2.1]}, "highest_power_factor_over_relaxation_time_1e10_W_per_m_K2_s": {"300 K": 11, "600 K": 23, "900 K": 31}, "doping_at_that_power_factor_per_cm3": {"300 K": 3e+20, "600 K": 6e+20, "900 K": 8e+20}, "seebeck_coefficient_at_that_power_factor_microvolt_per_K": {"300 K": 145, "600 K": 166, "900 K": 175}, "gap_of_these_bands_eV": 2.28}, "structure": {"cell": {"a": 11.293, "b": 5.759, "c": 5.856, "beta": 121.02}, "sites": [["Si", "4b", 0, 0.2467, 0], ["Se", "2a", 0.1249, 0, 0.3472], ["Se", "2a", 0.3727, 0, 0.0863], ["Se", "2a", 0.6225, 0, 0.9012], ["S", "2a", 0.8865, 0, 0.6876]], "relaxed_in": "r²SCAN+rVV10", "starting_structure": "a calculated one from the Open Quantum Materials Database"}, "ground_state": {"method": "r²SCAN+rVV10", "program": "dft", "energy_above_hull_meV_per_atom": 17, "magnetic_order": "none"}, "notes_on_the_results": {"notes": ["The bands have a gap of 2.28 eV, against a gap of 2.29 eV without spin–orbit coupling.", "Within 0.3 eV of their top, the valence bands have maxima at a point near k = (0.67, 0, −0.58) (2 valleys, with one spin) and at a point near k = (0.67, 0, −0.58) (2 valleys, with one spin, 0.02 eV lower). Here k is in the reciprocal axes of the conventional cell. Valleys with a barrier of under 15 meV between them count as one. Where the coupling parts the spins, a valley that is named for a point may lie beside it."], "on_the_method": {"known_error": "In our only tests with gaps over 1 eV in r²SCAN, on three oxides and TiCoSb, whose gaps reach 2.2 eV, it fell short of all 14 measured coefficients, typically by a third."}}, "run_times": {"this_property": ["r²SCAN single point, 2 runs (6 atoms): 9 s (60 k-points) and 13 s (245 k-points) on 4 vCPUs (AMD EPYC).", "r²SCAN single point with band energies, 2 runs (6 atoms, 60 k-points): 8 s (bands at 15 k-points) and 16 s (bands at 118 k-points) on 4 vCPUs (AMD EPYC).", "r²SCAN+SOC single point with band energies, 3 runs (6 atoms, 60 k-points): from 14 s (bands at 58 k-points) to 40 s (bands at 234 k-points) on 16 vCPUs (AMD EPYC), summing to 70 s.", "BoltzTraP2, band interpolation and Boltzmann transport (6 atoms, 12 bands, 324 irreducible k-points): 8 s on 4 vCPUs (Intel Xeon).", "BoltzTraP2, band interpolation and search for valleys (6 atoms, 12 bands, 324 irreducible k-points): 4 s on 4 vCPUs (Intel Xeon).", "Together these used 23 vCPU-minutes."]}}